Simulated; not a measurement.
{"formula": "InSb", "space_group": "F-43m", "property": "relaxed structure and ground state", "method": {"name": "vdW-DF2", "program": "VASP 6.6.1", "in_general": "The crystal is relaxed with density functional theory in VASP, a plane-wave PAW code, using vdW-DF2, a nonlocal van der Waals functional, with spin. DFT starts from a learned potential's guess (PET-MAD or PET-OMat) where that lies near the starting structure, and from the starting structure too where the guess goes far. A few collinear magnetic orders are tried wherever a moment survives, and the relaxation keeps the starting symmetry unless such an order lowers it. All this is at 0 K, for perfectly ordered crystals, without zero-point energy, spin–orbit coupling or a Hubbard U. VASP gives the energies, forces and stresses, and our own optimiser moves the atoms and the cell, with the stress corrected for the finite cutoff."}, "values": {"volume_Å3_per_atom": 40.03, "density_g_per_cm3": 4.91, "formation_energy_eV_per_atom": -0.137, "band_gap_eV": 0.0, "magnetic_order": "none"}, "structure": {"cell": {"a": 6.842}, "sites": [["In", "4a", 0, 0, 0], ["Sb", "4c", 0.25, 0.25, 0.25]], "relaxed_in": "vdW-DF2", "starting_structure": "a measured one from the Crystallography Open Database", "before_relaxation": {"space_group": "F-43m", "cell": {"a": 6.487}, "sites": [["In", "4a", 0, 0, 0], ["Sb", "4c", 0.25, 0.25, 0.25]]}}, "measured": ["Measured at an unlisted temperature: a = 6.478 Å (Wyckoff, Crystal Structures, volume 1, 1963; COD 9008853). The relaxed volume is 17.8% larger.", "The calculation began from the structure of COD 1538815 (Kolm et al., Physical Review 108, 965, 1957)."], "notes_on_the_results": {"notes": ["Relaxed InSb: space group F-43m, 2 atoms in the primitive cell, 40.03 Å³ per atom, 4.91 g/cm³", "Neighbours: In has 4 Sb at 2.96 Å [tetrahedron]. Sb has 4 In at 2.96 Å [tetrahedron].", "Formation energy: −0.137 eV per atom, from tetragonal In (space group I4/mmm) and rhombohedral Sb (space group R-3m).", "Magnetism: no moments survive from a start with parallel spins.", "Band gap (vdW-DF2): none, or under 0.05 eV, as the valence and conduction bands touch or nearly do. The density of states at the Fermi level, averaged over about 0.1 eV, is 0.02 per eV per atom."]}, "run_times": {"this_calculation": ["VASP, vdW-DF2 single point (2 atoms, 4×4×4 k-mesh, spin-polarised, light settings): 36 s on 16 vCPUs (AMD EPYC).", "The learned potential PET-OMat, finite-difference Hessian to precondition DFT's relaxation, 2 runs (2 atoms): 8 to 9 s each on 4 vCPUs (AMD EPYC).", "VASP, vdW-DF2 relaxation, 2 runs (2 atoms): 49 s (11×11×11 k-mesh, 3 steps) and 76 s (9×9×9 k-mesh, 4 steps) on 16 vCPUs (AMD EPYC).", "VASP, vdW-DF2 single point with band energies (2 atoms, 8×8×8 k-mesh, bands at 243 k-points): 49 s on 16 vCPUs (AMD EPYC).", "Together these used 57 vCPU-minutes."]}}